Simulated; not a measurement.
{"formula": "Na5PuS5", "space_group": "C2/m", "property": "magnetic ground state among collinear orders", "method": {"name": "r²SCAN", "program": "dft", "known_error": "On compounds of Ce, Yb and the actinides in our tests, it told rightly whether a magnet has a net moment or is an antiferromagnet in 29 of 41, and gave moments to 30 of 43 that have no magnetic order."}, "notes": ["The moments are spins alone, and a site's is that within a sphere whose radius is about 0.4 of its atom's shortest bond.", "A label such as S2 counts that element's sites, in the structure's order.", "The values with spin–orbit coupling rest on a further run, with no atom moved and the spins started along c. All the others leave it out. A small change in an actinide's spin doesn't show that the coupling matters little.", "A partly filled 5f shell has several states in r²SCAN, and a calculation can end in one that is up to 0.1 eV per atom above the lowest, with another gap and another ranking of the magnetic orders.", "The moments on plutonium are the spins alone, without the orbital moment, which opposes the spin and is usually as large or larger. The real moments on plutonium, and their order, may be quite different, or they may vanish.", "The fillings of the 5f orbitals in these states weren't compared, so some of the difference between them may not be a coupling of the spins.", "r²SCAN puts the filled 5f levels of plutonium too high and the empty ones too low, so the real gap may be much wider than r²SCAN's."], "caution": "Some of these results are doubtful; see the notes after them.", "structure": {"cell": {"a": 13.073, "b": 5.469, "c": 7.853, "beta": 108.44}, "sites": [["Na", "2a", 0, 0, 0], ["Na", "4i", 0.3086, 0, 0.1775], ["Na", "4i", 0.3193, 0, 0.6406], ["Pu", "2c", 0, 0, 0.5], ["S", "2d", 0, 0.5, 0.5], ["S", "4i", 0.142, 0, 0.3328], ["S", "4i", 0.1532, 0, 0.8114]], "relaxed_in": "r²SCAN", "starting_structure": "a calculated one from the Alexandria database"}, "values": {"magnetic_order": "antiferromagnetic", "kind_of_order_is_decided_in_this_method": true, "net_moment_μB_per_formula_unit": 0.0, "site_moments_μB": {"Pu": [3.54, -3.54], "S2": [0.11, -0.11], "S3": [0.11, -0.11]}, "with_spin_orbit": {"sizes_of_spin_moments_μB": {"Pu": 3.28}}, "without_it_on_the_same_k_points": {"sizes_of_spin_moments_μB": {"Pu": 3.54}}, "list_of_orders": [{"order": "the ground state's order (spins opposed in all of the Pu–Pu pairs at 5.47 Å, half at 7.09 Å and all at 7.85 Å)", "energy_meV_per_magnetic_atom": -21}, {"order": "spins opposed in all of the Pu–Pu pairs at 5.47 Å, half at 7.09 Å and none at 7.85 Å", "energy_meV_per_magnetic_atom": -17.8}, {"order": "parallel spins", "energy_meV_per_magnetic_atom": 0}, {"order": "spins opposed in none of the Pu–Pu pairs at 5.47 Å, none at 7.09 Å and all at 7.85 Å", "energy_meV_per_magnetic_atom": 74}]}, "ground_state": {"method": "r²SCAN", "program": "dft", "energy_above_hull_meV_per_atom": 71}, "notes_on_the_results": {"notes": ["By their coarse meshes of k-points, the list's energies can be several meV off.", "Spins are opposed in all of the Pu–Pu pairs at 5.47 Å and in half at 7.09 Å. The spins form alternating (1 1 −1) layers, 4.4 Å apart. The pairs that S bridges at over 140° are Pu–S–Pu at 5.47 Å (180°), all opposed.", "This is the lowest state found from six collinear starts. The list's distances and energies, per Pu, are from rougher runs with fewer k-points, on the structure relaxed from parallel spins. With the full k-points, and relaxed only where that promised a gain, this state lies 20 meV per Pu below parallel spins. Relaxing this order promised next to no gain, so its structure is the one to which the parallel start relaxed. The list leaves out further states, from +75 up."]}}